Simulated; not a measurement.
{"formula": "CrTe2I", "space_group": "C2/m", "property": "magnetic ground state among collinear orders", "method": {"name": "r²SCAN+rVV10", "program": "dft", "known_error": "On insulators without a U in our tests, it told rightly whether a magnet has a net moment or is an antiferromagnet in 124 of 135, missed measured ordered moments by 0.4 μB on average, and gave an order to 9 of 22 that really have none. Its competing phases and elements may have used any of our builds. Put on one zero, their energies agreed within 0.13 meV per atom in nine of ten, but about one magnetic run in fifty ended in another state."}, "notes": ["The moments are spins alone, and a site's is that within a sphere whose radius is about 0.4 of its atom's shortest bond.", "A label such as Te1 counts that element's sites, in the structure's order.", "The values with spin–orbit coupling rest on a further run, with no atom moved and the spins started along c. All the others leave it out.", "The ground state's two gaps alone don't show whether spin–orbit coupling has inverted the bands.", "Without a U, the gap in r²SCAN+rVV10 of a compound with moments on an open d shell can be several times too narrow.", "With spin–orbit coupling a gap in r²SCAN+rVV10 is usually too narrow, unless the bands are inverted, so it needn't be nearer the real one than the gap without."], "caution": "Some of these results are doubtful; see the notes after them.", "structure": {"cell": {"a": 13.659, "b": 3.951, "c": 9.454, "beta": 101.2}, "sites": [["Cr", "4i", 0.194, 0, 0.3288], ["Te", "4i", 0.1701, 0, 0.6047], ["Te", "4i", 0.1836, 0, 0.0325], ["I", "4i", 0.4514, 0, 0.7578]], "relaxed_in": "r²SCAN+rVV10", "starting_structure": "a calculated one from the Open Quantum Materials Database"}, "values": {"magnetic_order": "antiferromagnetic", "kind_of_order_is_decided_in_this_method": true, "net_moment_μB_per_formula_unit": 0.0, "site_moments_μB": {"Cr": [3.18, -3.18], "Te1": [0.21, -0.21], "Te2": [0.05, -0.05], "I": [0.03, -0.03]}, "with_spin_orbit": {"sizes_of_spin_moments_μB": {"Cr": 3.18, "Te": {"from": 0.05, "to": 0.21}}}, "without_it_on_the_same_k_points": {"sizes_of_spin_moments_μB": {"Cr": 3.18, "Te": {"from": 0.05, "to": 0.21}}}, "list_of_orders": [{"order": "the ground state's order (spins opposed in none of the Cr–Cr pairs at 3.84 Å, none at 6.73 Å and all at 6.99 Å)", "energy_meV_per_magnetic_atom": -6.3}, {"order": "spins opposed in none of the Cr–Cr pairs at 3.84 Å, all at 6.73 Å and all at 6.99 Å", "energy_meV_per_magnetic_atom": -6.2}, {"order": "parallel spins", "energy_meV_per_magnetic_atom": 0}, {"order": "spins opposed in none of the Cr–Cr pairs at 3.84 Å, all at 6.73 Å and none at 6.99 Å", "energy_meV_per_magnetic_atom": 0.8}, {"order": "spins opposed in all of the Cr–Cr pairs at 3.84 Å, all at 6.73 Å and all at 6.99 Å", "energy_meV_per_magnetic_atom": 70}]}, "ground_state": {"method": "r²SCAN+rVV10", "program": "dft", "energy_above_hull_meV_per_atom": 22}, "notes_on_the_results": {"notes": ["By their coarse meshes of k-points, the list's energies can be several meV off.", "Spins are parallel out to 6.78 Å, and opposed in all of the Cr–Cr pairs at 6.97 Å and in none at 7.11 Å. The spins form (001) layers 3.2 to 6.1 Å apart, two up and two down.", "This is the lowest state found from 17 collinear starts. The list's distances and energies, per Cr, are from rougher runs with fewer k-points, on the structure relaxed from parallel spins. With the two compared states relaxed and with the full k-points, this state lies 6.5 meV per Cr below parallel spins. The list leaves out further states, from +73 up."]}}